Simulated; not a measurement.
{"formula": "LaMoO4F", "space_group": "C2/m", "property": "orbital make-up of the electronic states", "method": {"name": "r²SCAN, with Löwdin's projections of the states", "program": "our DFT code", "known_error": "In our tests on 61 crystals, our DFT code and VASP agreed within 0.05 eV on a centre and 1 point on a share nine times in ten, but another choice of orbitals often changes a share by 10 to 60% of itself, and typically moves a centre by 0.1 eV, or by 0.3 for an early metal's d and 0.7 for a metal's p."}, "notes": ["Our DFT code projects the states on free atoms' orbitals, made orthogonal by Löwdin's method, and our own script averages over energy, so counts and shares are approximate.", "A shell's centre is the mean energy of the middle 80% of its filled states, over all its element's atoms, and its marks are the means around their 10% and 90% points. Its count includes its share of the bonds, so a formally empty shell has one too.", "What a shell has below the lowest energy that is counted, as in the 2s bands of N, O and F, is left out, so its count can be short.", "Energies are from the valence-band top, and states are counted down to −12 eV. A shell may have gaps between its marks, so its centre is a mean and needn't be a level. Weight in a distant band can pull a mark far out, and the centre too.", "The shares of the highest filled and the lowest empty state are means over any states that are degenerate with them. Those within 0.3 eV can differ, since a flatter band nearby can outweigh that state.", "The rest of the states lies in shells that aren't named, such as most elements' outer s, or in no orbital, as between the atoms. Most metals' empty p shells aren't projected on, so their neighbours' counts and shares take in part of that weight.", "The d shell of La is wide enough to take in part of the neighbours' states, so its weight in the filled states can be too high.", "The f shell of La is empty in the free atom, so its count is mixed in from other states, and its weight in the filled states depends much on the projection.", "r²SCAN puts the empty f levels of La too low, so their share of the lowest empty states can be too high.", "The remaining notes are on the crystal's structure and ground state.", "In a wide-gap oxide of Ti, V, Nb, Ta, Mo or W, the gap in r²SCAN is typically 0 to 15% below the measured edge of absorption, by our tests."], "values": {"filled_shells": {"La 5d": {"electrons_per_atom": 1.0, "centre_eV": -2.46, "lower_mark_eV": -3.8, "upper_mark_eV": -1.0}, "La 4f": {"electrons_per_atom": 0.2, "centre_eV": -1.53, "lower_mark_eV": -3.1, "upper_mark_eV": -0.5}, "Mo 4d": {"electrons_per_atom": 3.4, "centre_eV": -3.35, "lower_mark_eV": -3.9, "upper_mark_eV": -2.6}, "O 2p": {"electrons_per_atom": 4.7, "centre_eV": -1.64, "lower_mark_eV": -3.6, "upper_mark_eV": -0.3}, "F 2p": {"electrons_per_atom": 5.5, "centre_eV": -1.77, "lower_mark_eV": -2.5, "upper_mark_eV": -1.0}}, "shares_within_0.3_eV_of_the_valence_band_top_percent": {"O 2p": 97, "F 2p": 1, "the rest": 1}, "shares_within_0.3_eV_of_the_conduction_band_bottom_percent": {"Mo 4d": 51, "O 2p": 26, "La 5d": 15, "La 4f": 4, "F 2p": 1, "the rest": 4}, "shares_of_the_highest_filled_state_percent": {"O 2p": 96, "F 2p": 2, "the rest": 1}, "shares_of_the_lowest_empty_state_percent": {"Mo 4d": 50, "O 2p": 22, "La 5d": 21, "La 4f": 3, "F 2p": 1, "the rest": 3}}, "structure": {"cell": {"a": 9.975, "b": 7.667, "c": 7.151, "beta": 107.74}, "sites": [["La", "4i", 0.2054, 0, 0.1101], ["Mo", "4i", 0.3501, 0, 0.7249], ["O", "4i", 0.2674, 0, 0.4719], ["O", "4i", 0.4671, 0, 0.2251], ["O", "8j", 0.2033, 0.3195, 0.157], ["F", "4i", 0.013, 0, 0.8248]], "relaxed_in": "r²SCAN", "starting_structure": "a calculated one from the Alexandria database"}, "ground_state": {"method": "r²SCAN", "program": "our DFT code", "energy_above_hull_meV_per_atom": 29, "magnetic_order": "none"}, "notes_on_the_results": {"notes": ["The remaining notes are on the crystal's structure and ground state.", "Another structure of this formula, one built by analogy with a form of SmMoO₄F, in space group P2_1/c, lies 19 meV per atom below the crystal."]}, "run_times": {"this_property": ["Our DFT code, r²SCAN single point with density of states (14 atoms, 100 k-points, 800-point k-mesh for the density of states): 28 s on 16 vCPUs (AMD EPYC)."]}}